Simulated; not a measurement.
{"formula": "K2Ti(IO3)6", "space_group": "R-3", "property": "lattice thermal conductivity", "of": {"temperature_K": 300}, "method": {"name": "the phonons' Boltzmann equation with three-phonon, four-phonon and isotope scattering, and wave-like tunnelling between branches, on forces from r²SCAN", "program": "The DFT code, phono3py 4.13 and FourPhonon 1.3, with our own scripts for the force constants", "known_error": "In our test of r²SCAN near 300 K on 44 crystals that are bonded in three dimensions, it lay typically 13% above single crystals' measured values and 50% above polycrystals', and one in ten was off by a factor of 2."}, "notes": ["The conductivity is a mean over directions, for the perfect lattice as it is at 0 K, whether or not that survives to this temperature.", "The force constants were fitted to the forces in 52 randomly displaced supercells, with Born charges found by perturbation theory with r²SCAN.", "The strongest bonds set the cubic forces' share, which says little of a loosely held atom.", "The carriers' medians are weighted by the heat that each mode carries, and that of the free path needn't be the product of the other two. These medians follow whichever modes still carry the heat, so more scattering can raise them.", "Branches are counted from the lowest at each wavevector.", "The phonons' mesh has 375 wavevectors, and a listed mode's share of the heat is that of all its equivalent wavevectors together. The modes nearest Γ also stand for the longer waves that the mesh misses, so their shares, and those of the lowest frequencies, depend on the mesh.", "Tunnelling between branches is in the conductivity, and is left out of the shares of the heat and of the medians.", "An element's sites are numbered in the order in which the structure lists them.", "Wavevectors q are in the reciprocal axes of the conventional cell.", "The values leave out spin–orbit coupling.", "The remaining notes are on the crystal's structure and ground state.", "In a wide-gap oxide of Ti, V, Nb, Ta, Mo or W, the gap in r²SCAN is typically 0 to 15% below the measured edge of absorption, by our tests."], "values": {"conductivity_W_per_m_K": 1.4, "conductivity_by_axis_W_per_m_K": {"a": 1.4, "b": 1.4, "c": 1.3}, "isotopically_pure_conductivity_W_per_m_K": 1.4, "conductivity_in_100_nm_grains_W_per_m_K": 1.2, "conductivity_by_axis_within_one_100_nm_grain_W_per_m_K": {"a": 1.2, "b": 1.2, "c": 1.1}, "frequency_below_which_heat_is_carried_in_100_nm_grains_cm-1": {"50%": 44, "90%": 264}, "percent_of_heat_by_the_lowest_three_branches_in_100_nm_grains": 60, "lattice_thermal_diffusivity_mm2_per_s": 0.66, "isochoric_heat_capacity_MJ_per_m3_K": 2.09, "heat_carriers": {"median_free_path_nm": 11, "median_speed_km_per_s": 1.9, "median_lifetime_ps": 5.0, "percent_of_heat_capacity_that_carries_half_the_heat": 0.88}, "frequency_below_which_heat_is_carried_cm-1": {"50%": 38, "90%": 210}, "percent_of_heat_by_frequency_cm-1": {"0 to 50": 64, "50 to 100": 15, "100 to 150": 9, "150 to 200": 3, "200 to 250": 1, "250 to 300": 2, "300 to 350": 2, "350 to 400": 1, "over 400": 4}, "percent_of_heat_by_branch": {"1": 24, "2": 23, "3": 20, "4": 2, "5": 1, "6": 1, "7 to 81": 29}, "modes_that_carry_the_most_heat": [{"branch": 3, "at": "q = (1/5, 0, 0)", "equivalent_wavevectors": 6, "frequency_cm-1": 25, "speed_km_per_s": 3.5, "lifetime_ps": 14, "percent_of_heat": 5.2}, {"branch": 2, "at": "q = (1/5, 0, 0)", "equivalent_wavevectors": 6, "frequency_cm-1": 17, "speed_km_per_s": 2.5, "lifetime_ps": 22, "percent_of_heat": 4.4}, {"branch": 1, "at": "q = (1/5, 0, 0)", "equivalent_wavevectors": 6, "frequency_cm-1": 12, "speed_km_per_s": 1.9, "lifetime_ps": 29, "percent_of_heat": 3.3}, {"branch": 3, "at": "q = (1/5, 0, 1/5)", "equivalent_wavevectors": 6, "frequency_cm-1": 32, "speed_km_per_s": 3.5, "lifetime_ps": 9.7, "percent_of_heat": 3.0}, {"branch": 1, "at": "q = (0, 1/5, 1/5)", "equivalent_wavevectors": 6, "frequency_cm-1": 20, "speed_km_per_s": 2.6, "lifetime_ps": 17, "percent_of_heat": 2.9}, {"branch": 3, "at": "q = (0, 1/5, 1/5)", "equivalent_wavevectors": 6, "frequency_cm-1": 30, "speed_km_per_s": 3.3, "lifetime_ps": 8.5, "percent_of_heat": 2.4}, {"branch": 2, "at": "q = (0, 1/5, 1/5)", "equivalent_wavevectors": 6, "frequency_cm-1": 22, "speed_km_per_s": 2.4, "lifetime_ps": 15, "percent_of_heat": 2.1}, {"branch": 2, "at": "q = (1/5, 0, 1/5)", "equivalent_wavevectors": 6, "frequency_cm-1": 21, "speed_km_per_s": 2.4, "lifetime_ps": 14, "percent_of_heat": 2.0}], "heat_capacity_weighted_anharmonic_linewidth_percent_of_frequency": 3.1, "cubic_forces_at_classical_thermal_displacements_percent_of_harmonic": 16, "four_phonon_percent_of_heat_carrying_phonons_scattering": 9, "tunnelling_percent_of_conductivity": 30}, "structure": {"cell": {"a": 11.293, "c": 11.373}, "sites": [["K", "6c", 0, 0, 0.3243], ["Ti", "3a", 0, 0, 0], ["I", "18f", 0.0152, 0.4014, 0.7768], ["O", "18f", 0.0513, 0.5737, 0.3601], ["O", "18f", 0.0688, 0.5448, 0.1186], ["O", "18f", 0.0637, 0.1578, 0.1044]], "relaxed_in": "r²SCAN", "starting_structure": "a measured one from the Crystallography Open Database"}, "ground_state": {"method": "r²SCAN", "program": "dft", "energy_above_hull_meV_per_atom": 0, "magnetic_order": "none"}, "notes_on_the_results": {"notes": ["The conductivity would be 8% higher without four-phonon scattering, and unchanged in the relaxation-time approximation.", "Our own correction for the longest sound waves, which phono3py's mesh samples poorly, gives 9% of the conductivity.", "The grains' walls are taken to scatter every phonon. The conductivity in grains includes 0.41 W/(m K) of tunnelling, which was calculated again with the walls' scattering added to the modes' widths. The values by axis within one grain include tunnelling.", "Tunnelling isn't calculated again for the mean values without four-phonon scattering and with one isotope of each element, but is held at 0.41 W/(m K).", "By the fitted force constants, the lowest optical mode at Γ is 54 cm⁻¹, moving the atoms mostly perpendicular to c, with 69% of its kinetic energy on I and 30% on O (21% on O3); and the lowest mode of the waves that double the cell, at q = (1/2, 0, 1/2), is 37 cm⁻¹, moving the atoms mostly perpendicular to c, with 62% of its kinetic energy on I and 24% on O (11% on O3). Under 40 cm⁻¹ the fit can be off by tens of cm⁻¹, and can hide a weak instability. A mode can be low because its atoms are heavy, so these shares needn't show which atom is held most loosely.", "A separate calculation of its harmonic spectrum, by frozen waves, found no imaginary mode at its own wavevectors."]}, "run_times": {"this_property": ["Drawing of randomly displaced supercells: 3 s on 4 vCPUs (AMD EPYC).", "r²SCAN single point, 56 runs: from 10 s (81 atoms, 4 k-points) to 58 s (135 atoms, 2×2×2 k-mesh) on 16 vCPUs (AMD EPYC), summing to 21 min.", "r²SCAN DFPT permittivity and Born charges with their ground state (27 atoms, 3×3×3 k-mesh, further k-points of its own for the field's response): 16 s on 16 vCPUs (AMD EPYC).", "phono3py and FourPhonon, phonon Boltzmann transport with three-phonon scattering and randomly sampled four-phonon processes, after a fit of force constants to given forces (27 atoms, 375 three-phonon q-points): 6.8 min on 16 vCPUs (AMD EPYC).", "Together these used 7.5 vCPU-hours."]}}